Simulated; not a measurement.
{"reaction": "[SnCl2]2 → 2 SnCl2", "what": "Splitting the dimer of tin dichloride, in the gas", "about": "Each species is calculated as one uncharged molecule in vacuum, in its lowest form found, whatever its form in a real solid, liquid or vapour. Molecules are chosen to fill series, and some have never been made.", "series": ["Splitting the dimer of MCl2, in the gas", "Splitting the dimer of SnZ2, in the gas"], "method": {"program": "The DFT code, in Gaussian basis sets, with all electrons and scalar relativity (X2C).", "structures": "Shapes, conformers and spins were searched with the learned potential OrbMol-v2. The lowest few of each spin were then relaxed in PBE0-D3(BJ), which also gave the harmonic vibrations. That used x2c-TZVPPall on C and H, and the energies' basis on other atoms.", "energies": "Single points on those structures, each with a search for lower electronic states, in x2c-TZVPPall (quadruple zeta from K on) with added diffuse functions, and with no counterpoise correction. Open shells are unrestricted, and so is a singlet where that lowers it. Each species has the spin that is lowest in ωB97M-V, which is the main method. ωB97M(2) is a double hybrid.", "CCSD(T)": "On restricted Hartree–Fock orbitals, in x2c-TZVPPall, plus MP2's change on going to x2c-QZVPPall with added diffuse functions. Hf to Hg instead have cc-pwCVTZ-PP and cc-pwCVQZ-PP, with core potentials. The valence is correlated, with any shells just under it, and the rest is frozen. It isn't extrapolated to a complete basis.", "thermal_terms": "An ideal gas at 1 bar, of rigid rotors with PBE0-D3(BJ)'s unscaled harmonic vibrations. The entropy of modes under about 100 cm⁻¹ is damped by Grimme's formula. Only one conformer counts, so entropies and free energies of floppy molecules are rough. All the methods share these terms, and the spin–orbit shift.", "charges_and_bond_orders": "Intrinsic charges and spin populations come from the DFT code's own form of intrinsic atomic orbitals, and bond orders are Wiberg–Mayer indices in similar orbitals.", "spin_orbit_coupling": "Its shift is that of self-consistent two-component PBE0, in a triple-zeta basis with spin–orbit core potentials on heavy atoms. A light degenerate radical has its first-order lowering instead, and a free F, Cl or Br atom has its hydride's shift plus that lowering (an atom's from the DFT code's built-in PBE atom)."}, "check_against_measurements": "On 20 measured enthalpies of splitting dimers (halides of Li, Na, K, Al, Ga, In, Sn and Fe, and Al2Me6), ωB97M-V is off by a mean of 5 kJ/mol (3.1%), and passes the marks that were set beforehand. Its changes between like molecules are 14% off, and 28 of the 28 clear ones have the right sign. The other methods' mean errors are PBE0-D3(BJ) 3.7%, r²SCAN-D4 3.7%, ωB97M(2) 2.9%, CCSD(T) 1.5% on 12. CCSD(T)'s leaves out 2 cases with a free Cu atom or opposed spins, withheld by a rule made after this check showed that such values can be far off.", "check_of_the_search": "Of 139 random reactions that were searched again, with 2.5 times the effort and other random starts, 0 of 263 species and 2 of 32 saddles came out over 4 kJ/mol lower. The largest fall in a barrier was 41 kJ/mol (13%). The reaction enthalpies moved by a mean of 0.1 kJ/mol (0.04%). That leaves out 1 whose repeat hadn't ended.", "products_less_reactants": {"enthalpy_at_298_K_kJ_per_mol": {"ωB97M-V": 108.9, "PBE0-D3(BJ)": 109.7, "r²SCAN-D4": 109.3, "ωB97M(2)": 106.9, "CCSD(T)": 105.8}, "agreement": "The 5 values agree on its sign. They span 4 kJ/mol, or 4% of ωB97M-V's.", "its_parts_kJ_per_mol": {"ωB97M-V electronic energy": 114.5, "spin–orbit shift": -0.8, "PBE0-D3(BJ) zero-point energy": -2.6, "heating to 298 K": -2.2}, "PBE0-D3(BJ)_entropy_at_298_K_J_per_mol_K": 167, "ωB97M-V_Gibbs_energy_at_1_bar_kJ_per_mol": {"298 K": 59, "500 K": 23, "700 K": -13}, "D3(BJ)_dispersion's_part_of_PBE0's_value_kJ_per_mol": 17.0}, "ceilings_on_the_rate": {"method": "A rough ceiling, as no path was searched: the equilibrium constant, times the rate at which the two products would rejoin if every collision of hard spheres 5 Å across did so, and at most kT/h. A barrier to rejoining, a change of spin or the need to line up makes the real rate lower, perhaps by powers of ten. It's the forward rate alone, in the high-pressure limit, so a small molecule at a reactor's pressure can be far slower, and a surface far faster. The rates aren't checked against measurements, and an error of 10 kJ/mol changes one 8-fold at 300 °C. The methods share their entropies, whose error can be tenfold too, and isn't in the spread.", "200 °C": {"log10_of_the_rate_per_s": {"ωB97M-V": 6.2, "PBE0-D3(BJ)": 6.1, "r²SCAN-D4": 6.2, "ωB97M(2)": 6.4, "CCSD(T)": 6.6}, "spread_across_methods_in_powers_of_ten": 0.4, "in_ωB97M-V": {"set_by": "the products' parting", "ΔH_kJ_per_mol": 106, "log10_of_the_prefactor_of_exp(−ΔH/RT)_per_s": 17.9}}, "300 °C": {"log10_of_the_rate_per_s": {"ωB97M-V": 8.3, "PBE0-D3(BJ)": 8.3, "r²SCAN-D4": 8.3, "ωB97M(2)": 8.5, "CCSD(T)": 8.6}, "spread_across_methods_in_powers_of_ten": 0.4, "in_ωB97M-V": {"set_by": "the products' parting", "ΔH_kJ_per_mol": 104, "log10_of_the_prefactor_of_exp(−ΔH/RT)_per_s": 17.9}}, "400 °C": {"log10_of_the_rate_per_s": {"ωB97M-V": 9.8, "PBE0-D3(BJ)": 9.8, "r²SCAN-D4": 9.8, "ωB97M(2)": 10.0, "CCSD(T)": 10.1}, "spread_across_methods_in_powers_of_ten": 0.3, "in_ωB97M-V": {"set_by": "the products' parting", "ΔH_kJ_per_mol": 103, "log10_of_the_prefactor_of_exp(−ΔH/RT)_per_s": 17.8}}}, "species": [{"species": "[SnCl2]2", "name": "tin dichloride dimer", "formula": "Cl4Sn2", "spin": "singlet", "starts_relaxed": {"by the learned potential": 48, "by DFT, until clearly higher": 5}, "in_PBE0-D3(BJ)": {"bonds_to_the_centre": [{"ligand": "Cl", "count": 1, "distances_Å": {"Sn–Cl": 2.397}, "bond_order": 0.84, "relaxed_force_constant_N_per_m": 158, "ligand's_intrinsic_charge_e": -0.42}, {"ligand": "Cl", "count": 2, "binds": "bridging", "distances_Å": {"Sn–Cl": [2.583, 2.635]}, "sum_of_those_bonds'_orders": 1.04, "ligand's_intrinsic_charge_e": -0.34}, {"ligand": "Cl", "count": 1, "distances_Å": {"Sn–Cl": 2.373}, "bond_order": 0.9, "relaxed_force_constant_N_per_m": 183, "ligand's_intrinsic_charge_e": -0.41}], "angles_degrees": {"Cl–Sn–Cl": [83, 91]}, "distance_between_the_centres_Å": 3.669, "bond_order_between_the_centres": 0.03, "centre's_charge_e": {"intrinsic": 0.74, "Bader": 1.24}, "dipole_moment_D": 2.01, "highest_filled_level_eV": -7.76, "orbital_gap_eV": 5.39, "zero_point_energy_kJ_per_mol": 12.4, "entropy_at_298_K_J_per_mol_K": 444, "strongest_harmonic_infrared_bands_[cm⁻¹,km/mol]": [[222, 133], [240, 45], [255, 15], [329, 35], [343, 90]], "atoms_Å": "Sn 0.000 0.000 0.000; Cl -1.108 -2.008 -0.698; Cl 2.041 -0.554 -1.482; Sn 0.478 -0.497 -3.603; Cl 1.768 1.181 -4.678; Cl -0.821 1.242 -2.112"}}, {"species": "SnCl2", "name": "tin dichloride", "formula": "Cl2Sn", "spin": "singlet", "spins_tried": ["singlet", "triplet"], "starts_relaxed": {"by the learned potential": 14, "by DFT, until clearly higher": 6}, "in_PBE0-D3(BJ)": {"bonds_to_the_centre": [{"ligand": "Cl", "count": 2, "distances_Å": {"Sn–Cl": 2.364}, "bond_order": 0.95, "relaxed_force_constant_N_per_m": 193, "ligand's_intrinsic_charge_e": -0.39}], "angles_degrees": {"Cl–Sn–Cl": [98]}, "centre's_charge_e": {"intrinsic": 0.79, "Bader": 1.21}, "dipole_moment_D": 3.18, "highest_filled_level_eV": -8.05, "orbital_gap_eV": 4.89, "zero_point_energy_kJ_per_mol": 4.9, "entropy_at_298_K_J_per_mol_K": 305, "strongest_harmonic_infrared_bands_[cm⁻¹,km/mol]": [[120, 3], [339, 99], [357, 48]], "atoms_Å": "Sn 0.000 0.000 0.000; Cl -2.146 -0.925 0.359; Cl 0.854 -1.678 -1.430"}}], "notes_on_the_results": {"remarks": ["The dimer is bridged by 2 Cl."]}, "run_times": ["search over shapes, conformers and spins, with the learned potential OrbMol-v2, 2 runs (3 to 6 atoms): 10 to 46 s each on 4 vCPUs (AMD EPYC, Intel Xeon).", "PBE0-D3(BJ) relaxations and vibrations, in the DFT code, 2 runs (3 to 6 atoms): 92 to 695 s each on 4 vCPUs (AMD EPYC).", "single points in four functionals, with PBE0's charges and bond orders, in the DFT code, 2 runs (3 to 6 atoms): 16 to 105 s each on 4 vCPUs (AMD EPYC).", "PBE0 single points without and with spin–orbit coupling, in the DFT code, 2 runs (3 to 6 atoms): 3 to 16 s each on 4 vCPUs (AMD EPYC).", "CCSD(T) in a triple-zeta basis, and MP2 in a quadruple-zeta one, in the DFT code (6 atoms): 57 s on 16 vCPUs (AMD EPYC).", "CCSD(T) in a triple-zeta basis, and MP2 in a quadruple-zeta one, in the DFT code (3 atoms): 8 s on 8 vCPUs (AMD EPYC)."]}